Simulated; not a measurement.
{"formula": "Li4IrTcO6", "space_group": "C2", "property": "orbital make-up of the electronic states", "method": {"name": "r²SCAN, with Löwdin's projections of the states", "program": "our DFT code", "known_error": "In our tests on 61 crystals, our DFT code and VASP agreed within 0.05 eV on a centre and 1 point on a share nine times in ten, but another choice of orbitals often changes a share by 10 to 60% of itself, and typically moves a centre by 0.1 eV, or by 0.3 for an early metal's d and 0.7 for a metal's p."}, "notes": ["Our DFT code projects the states on free atoms' orbitals, made orthogonal by Löwdin's method, and our own script averages over energy, so counts and shares are approximate.", "A shell's centre is the mean energy of the middle 80% of its filled states, over all its element's atoms, and its marks are the means around their 10% and 90% points. Its count includes its share of the bonds, so a formally empty shell has one too.", "What a shell has below the lowest energy that is counted, as in the 2s bands of N, O and F, is left out, so its count can be short.", "Energies are from the valence-band top, and states are counted down to −12 eV. A shell may have gaps between its marks, so its centre is a mean and needn't be a level. Weight in a distant band can pull a mark far out, and the centre too.", "The shares of the highest filled and the lowest empty state are means over any states that are degenerate with them. Those within 0.3 eV can differ, since a flatter band nearby can outweigh that state.", "The rest of the states lies in shells that aren't named, such as most elements' outer s, or in no orbital, as between the atoms. Most metals' empty p shells aren't projected on, so their neighbours' counts and shares take in part of that weight.", "These states are calculated without spin–orbit coupling, which would split Ir 5d.", "The remaining notes are on the crystal's structure and ground state.", "r²SCAN can choose the wrong magnetic order, or give one to a crystal that really has none."], "caution": "The crystal's structure or ground state is in some doubt; see the notes after the results.", "structure": {"cell": {"a": 5.195, "b": 8.422, "c": 5.207, "beta": 110.11}, "sites": [["Li", "2a", 0, 0, 0], ["Li", "2a", 0, 0.3278, 0], ["Li", "2a", 0, 0.656, 0], ["Li", "2b", 0, 0.4967, 0.5], ["Ir", "2b", 0, 0.149, 0.5], ["Tc", "2b", 0, 0.8432, 0.5], ["O", "4c", 0.241, 0.6685, 0.7242], ["O", "4c", 0.2468, 0.4915, 0.2367], ["O", "4c", 0.2496, 0.3216, 0.7228]], "relaxed_in": "r²SCAN", "starting_structure": "a calculated one from the Open Quantum Materials Database"}, "values": {"filled_shells": {"Ir 5d": {"electrons_per_atom": 6.9, "centre_eV": -3.68, "lower_mark_eV": -7.0, "upper_mark_eV": -0.4}, "Tc 4d": {"electrons_per_atom": 4.8, "centre_eV": -4.28, "lower_mark_eV": -7.2, "upper_mark_eV": -0.6}, "O 2p": {"electrons_per_atom": 5.0, "centre_eV": -4.36, "lower_mark_eV": -6.8, "upper_mark_eV": -1.8}}, "shares_within_0.3_eV_of_the_valence_band_top_percent": {"O 2p": 40, "Ir 5d": 33, "Tc 4d": 24, "the rest": 2}, "shares_within_0.3_eV_of_the_conduction_band_bottom_percent": {"Tc 4d": 38, "Ir 5d": 31, "O 2p": 29, "the rest": 3}, "shares_of_the_highest_filled_state_percent": {"O 2p": 45, "Ir 5d": 30, "Tc 4d": 23, "the rest": 2}, "shares_of_the_lowest_empty_state_percent": {"Tc 4d": 40, "Ir 5d": 32, "O 2p": 25, "the rest": 4}, "other_spins_edge_below_the_valence_band_top_eV": 0.32, "other_spins_edge_above_the_conduction_band_bottom_eV": 0.41, "top_and_bottom_have_opposite_spins": false}, "ground_state": {"method": "r²SCAN", "program": "our DFT code", "energy_above_hull_meV_per_atom": 9, "magnetic_order": "ferromagnetic", "kind_of_order_is_decided_in_this_method": false}, "notes_on_the_results": {"notes": ["The remaining notes are on the crystal's structure and ground state.", "The magnetic order is undecided, since the lowest states are too close to rank with confidence.", "The gap depends on the order: in r²SCAN and on the same k-points, another state, with opposed spins and no net moment, has a gap that is 0.14 eV wider.", "Without a U, the gap in r²SCAN of a compound with moments on an open d shell can be several times too narrow."]}, "run_times": {"this_property": ["Our DFT code, r²SCAN single point with density of states (12 atoms, 294 k-points, 2,028-point k-mesh for the density of states, spin-polarised): 2.0 min on 16 vCPUs (Intel Xeon)."]}}